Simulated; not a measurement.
{"formula": "Ta2Cr3Mn", "space_group": "R-3m", "property": "orbital make-up of the electronic states", "method": {"name": "r²SCAN, with Löwdin's projections of the states", "program": "our DFT code", "known_error": "In our tests on 61 crystals, our DFT code and VASP agreed within 0.05 eV on a centre and 1 point on a share nine times in ten, but another choice of orbitals often changes a share by 10 to 60% of itself, and typically moves a centre by 0.1 eV, or by 0.3 for an early metal's d and 0.7 for a metal's p."}, "notes": ["Our DFT code projects the states on free atoms' orbitals, made orthogonal by Löwdin's method, and our own script averages over energy, so counts and shares are approximate.", "A shell's centre is the mean energy of the middle 80% of its filled states, over all its element's atoms, and its marks are the means around their 10% and 90% points. Its count includes its share of the bonds, so a formally empty shell has one too.", "Energies are from the Fermi level, and states are counted down to −12 eV, or −17 for Ta 5d and Cr 3d. A shell may have gaps between its marks, so its centre is a mean and needn't be a level. Weight in a distant band can pull a mark far out, and the centre too.", "Densities of states are of both spins, and are converged to about 5%, except beside narrow peaks and in dips. Those at the Fermi level are averaged over about 0.1 eV, so beside a steep edge they take in its tail.", "The rest of the states lies in shells that aren't named, such as most elements' outer s, or in no orbital, as between the atoms. Most metals' empty p shells aren't projected on, so their neighbours' counts and shares take in part of that weight.", "These states are calculated without spin–orbit coupling, which would split Ta 5d.", "The remaining notes are on the crystal's structure and ground state.", "r²SCAN puts the magnetic metals Cr, Fe and Co too low in energy beside many of their compounds, so one that has been made can seem unstable, most of all where that element is among its competing phases.", "r²SCAN can give a metal moments that are too large, or that the real one lacks, and can choose the wrong order."], "structure": {"cell": {"a": 4.815, "c": 12.255}, "sites": [["Ta", "6c", 0, 0, 0.3758], ["Cr", "9d", 0.5, 0, 0.5], ["Mn", "3a", 0, 0, 0]], "relaxed_in": "r²SCAN", "starting_structure": "a calculated one from the Alexandria database"}, "values": {"filled_shells": {"Ta 5d": {"electrons_per_atom": 4.0, "centre_eV": -2.42, "lower_mark_eV": -4.4, "upper_mark_eV": -0.9}, "Cr 3d": {"electrons_per_atom": 5.2, "centre_eV": -2.11, "lower_mark_eV": -4.1, "upper_mark_eV": -0.7}, "Mn 3d": {"electrons_per_atom": 5.7, "centre_eV": -2.52, "lower_mark_eV": -4.2, "upper_mark_eV": -0.7}}, "states_at_the_fermi_level_per_eV_per_atom": 0.81, "mean_states_per_eV_per_atom_in_ranges_from_the_fermi_level": {"−1.5 to 0 eV": 0.96, "−0.3 to 0 eV": 0.82, "0 to 0.3 eV": 1.11, "0 to 1.5 eV": 1.16}, "shares_at_the_fermi_level_percent": {"Cr 3d": 52, "Ta 5d": 22, "Mn 3d": 19, "the rest": 7}, "states_at_the_fermi_level_per_eV_per_atom_of_its_element": {"Ta 5d": 0.53, "Cr 3d": 0.84, "Mn 3d": 0.92}}, "ground_state": {"method": "r²SCAN", "program": "our DFT code", "energy_above_hull_meV_per_atom": 90, "magnetic_order": "antiferromagnetic"}, "notes_on_the_results": {"notes": ["Within 1.5 eV of the Fermi level the density of states, per eV and atom and averaged over about 0.1 eV, is highest (1.86) at −1.25 eV. Within 1.5 eV of the Fermi level it is lowest (0.49) at −0.90 eV."]}, "run_times": {"this_property": ["Our DFT code, r²SCAN single point with density of states (12 atoms, 405 k-points, 2,304-point k-mesh for the density of states, spin-polarised): 74 s on 16 vCPUs (AMD EPYC)."]}}